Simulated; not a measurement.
{"formula": "FeGe(OH)6", "space_group": "P-1", "property": "relaxed structure and ground state", "method": {"name": "r²SCAN", "program": "dft", "in_general": "The crystal is relaxed with density functional theory in a plane-wave PAW code, using r²SCAN, a meta-GGA functional, with spin. DFT starts from a learned potential's guess (PET-MAD or PET-OMat) where that lies near the starting structure, and from the starting structure too where the guess goes far. A few collinear magnetic orders are tried wherever a moment survives, and the relaxation keeps the starting symmetry unless such an order lowers it. All this is at 0 K, for perfectly ordered crystals, without zero-point energy, spin–orbit coupling, a Hubbard U or long-range dispersion forces.", "caveats": ["The real crystal is in P4₂/n, with its H disordered. This is an ordered model of it."]}, "structure": {"cell": {"a": 7.435, "b": 7.523, "c": 7.543, "alpha": 90.16, "beta": 90.34, "gamma": 90.14}, "sites": [["Fe", "1a", 0, 0, 0], ["Fe", "1e", 0.5, 0.5, 0], ["Fe", "1f", 0.5, 0, 0.5], ["Fe", "1g", 0, 0.5, 0.5], ["Ge", "1b", 0, 0, 0.5], ["Ge", "1c", 0, 0.5, 0], ["Ge", "1d", 0.5, 0, 0], ["Ge", "1h", 0.5, 0.5, 0.5], ["O", "2i", 0.0566, 0.4268, 0.7677], ["O", "2i", 0.072, 0.0725, 0.7307], ["O", "2i", 0.0821, 0.7341, 0.939], ["O", "2i", 0.0853, 0.7666, 0.5516], ["O", "2i", 0.233, 0.0642, 0.4196], ["O", "2i", 0.2359, 0.4363, 0.0754], ["O", "2i", 0.2646, 0.0806, 0.0587], ["O", "2i", 0.267, 0.4226, 0.4302], ["O", "2i", 0.4142, 0.5538, 0.7324], ["O", "2i", 0.4193, 0.9428, 0.7654], ["O", "2i", 0.4306, 0.7688, 0.071], ["O", "2i", 0.4382, 0.7329, 0.4303], ["H", "2i", 0.0638, 0.2954, 0.7596], ["H", "2i", 0.0929, 0.7382, 0.8097], ["H", "2i", 0.1982, 0.0348, 0.7414], ["H", "2i", 0.21, 0.7615, 0.5097], ["H", "2i", 0.2384, 0.058, 0.2893], ["H", "2i", 0.24, 0.4401, 0.2066], ["H", "2i", 0.2606, 0.2123, 0.0564], ["H", "2i", 0.2624, 0.2921, 0.4376], ["H", "2i", 0.29, 0.5108, 0.7355], ["H", "2i", 0.3026, 0.7584, 0.0373], ["H", "2i", 0.4069, 0.8133, 0.7607], ["H", "2i", 0.435, 0.7373, 0.3002]], "relaxed_in": "r²SCAN", "starting_structure": "one from the Crystallography Open Database (Ross et al., American Mineralogist, 1988), to which we added H by geometry", "before_relaxation": {"space_group": "P1", "cell": {"a": 7.488, "b": 7.594, "c": 7.594, "alpha": 90, "beta": 90, "gamma": 90}, "sites": [["Fe", "1a", 0, 0, 0], ["Fe", "1a", 0, 0.5, 0.5], ["Fe", "1a", 0.5, 0, 0.5], ["Fe", "1a", 0.5, 0.5, 0], ["Ge", "1a", 0, 0, 0.5], ["Ge", "1a", 0, 0.5, 0], ["Ge", "1a", 0.5, 0, 0], ["Ge", "1a", 0.5, 0.5, 0.5], ["O", "1a", 0.065, 0.073, 0.268], ["O", "1a", 0.065, 0.427, 0.232], ["O", "1a", 0.083, 0.733, 0.057], ["O", "1a", 0.083, 0.767, 0.443], ["O", "1a", 0.233, 0.063, 0.579], ["O", "1a", 0.233, 0.437, 0.921], ["O", "1a", 0.267, 0.079, 0.937], ["O", "1a", 0.267, 0.421, 0.563], ["O", "1a", 0.417, 0.557, 0.267], ["O", "1a", 0.417, 0.943, 0.233], ["O", "1a", 0.435, 0.732, 0.573], ["O", "1a", 0.435, 0.768, 0.927], ["O", "1a", 0.565, 0.232, 0.073], ["O", "1a", 0.565, 0.268, 0.427], ["O", "1a", 0.583, 0.057, 0.767], ["O", "1a", 0.583, 0.443, 0.733], ["O", "1a", 0.733, 0.579, 0.437], ["O", "1a", 0.733, 0.921, 0.063], ["O", "1a", 0.767, 0.563, 0.079], ["O", "1a", 0.767, 0.937, 0.421], ["O", "1a", 0.917, 0.233, 0.557], ["O", "1a", 0.917, 0.267, 0.943], ["O", "1a", 0.935, 0.573, 0.768], ["O", "1a", 0.935, 0.927, 0.732], ["H", "1a", 0.0227, 0.1965, 0.2717], ["H", "1a", 0.098, 0.7688, 0.3135], ["H", "1a", 0.1963, 0.4359, 0.2196], ["H", "1a", 0.2124, 0.7271, 0.0308], ["H", "1a", 0.216, 0.0491, 0.7075], ["H", "1a", 0.2178, 0.462, 0.7939], ["H", "1a", 0.2824, 0.2997, 0.5176], ["H", "1a", 0.2879, 0.2068, 0.9522], ["H", "1a", 0.2896, 0.9767, 0.2244], ["H", "1a", 0.303, 0.7289, 0.5668], ["H", "1a", 0.4159, 0.6869, 0.2785], ["H", "1a", 0.4747, 0.7769, 0.803], ["H", "1a", 0.5237, 0.2194, 0.1962], ["H", "1a", 0.5886, 0.3134, 0.7201], ["H", "1a", 0.6963, 0.2832, 0.4233], ["H", "1a", 0.7091, 0.021, 0.7825], ["H", "1a", 0.7216, 0.7069, 0.4594], ["H", "1a", 0.726, 0.7974, 0.0222], ["H", "1a", 0.7762, 0.9521, 0.2918], ["H", "1a", 0.7836, 0.5463, 0.2072], ["H", "1a", 0.7914, 0.2798, 0.9815], ["H", "1a", 0.8034, 0.5682, 0.7798], ["H", "1a", 0.9015, 0.2142, 0.6851], ["H", "1a", 0.9726, 0.8023, 0.7243]]}}, "values": {"volume_Å3_per_atom": 7.53, "density_g_per_cm3": 3.63, "formation_energy_eV_per_atom": -1.262, "cohesive_energy_eV_per_atom": 4.09, "band_gap_eV": 1.12, "least_direct_gap_eV": 1.19, "magnetic_order": "ferrimagnetic", "net_spin_moment_μB_per_formula_unit": 2.0, "largest_atomic_spin_moment_μB": 3.48}, "notes_on_the_results": {"notes": ["Relaxed FeGe(OH)₆: space group P-1, 56 atoms in the primitive cell, 7.53 Å³ per atom, 3.63 g/cm³", "The crystal began in space group P1 with 56 atoms in the primitive cell, and ended within 0.03 Å of this higher symmetry.", "Neighbours: Fe1, Fe2, Fe3 and Fe4 have 6 O at 2.10 to 2.17 Å [FeO₆ octahedron, angles 84 to 96°]. Ge1, Ge2, Ge3 and Ge4 have 6 O at 1.89 to 1.92 Å [GeO₆ octahedron]. O1, O2, O3, O4, O5, O6, O7, O8, O9, O10, O11 and O12 have 1 H at 0.98 to 0.99 Å, 1 Ge at 1.89 to 1.92 Å and 1 Fe at 2.10 to 2.17 Å (Ge–O–Fe 134 to 139°). H1, H6, H7, H8 and H12 have 1 O at 0.98 to 0.99 Å, and face 1 O at 1.69 to 1.75 Å (O–H···O 171 to 176°). H2, H3, H4, H5, H9, H10 and H11 have 1 O at 0.98 to 0.99 Å, and face 1 O at 1.76 to 1.96 Å (O–H···O 171 to 175°). The shortest Fe–Ge distance is 3.72 Å.", "DFT ends in this structure both from the starting structure and from a learned potential's guess.", "Formation energy: −1.262 eV per atom, from ferromagnetic bcc Fe (space group Im-3m), Ge (space group Fd-3m), O₂ molecules and H₂ molecules.", "Magnetism: undecided, since the lowest states are too close to rank with confidence. One has opposed spins and no net moment, and the results here are for another, which is ferrimagnetic, with a net moment of 2.00 μB per formula unit (μ₀M = 0.221 T). Spins are opposed in all of the Fe1–Fe3 pairs at 5.28 Å and in none of the Fe2–Fe4 pairs at 5.28 Å. The moments within atomic spheres, whose radii are about 0.4 of each atom's shortest bond and so grow with it, are Fe4 3.48, Fe1 −3.44, Fe2 3.46, Fe3 3.47 μB.", "This is the lowest state found from 34 collinear starts. On the structure relaxed from parallel spins, rougher runs with fewer k-points give the states these energies in meV per Fe, by the share of pairs that are opposed: this order (none of Fe2–Fe4 at 5.28 Å, none of Fe3–Fe4 at 5.28 Å, all of Fe1–Fe2 at 5.28 Å and none of Fe3–Fe4 at 5.30 Å), −0.5; half of Fe2–Fe4 at 5.28 Å, none of Fe3–Fe4 at 5.28 Å, all of Fe1–Fe2 at 5.28 Å and none of Fe3–Fe4 at 5.30 Å, −0.4; all of Fe2–Fe4 at 5.28 Å, none of Fe3–Fe4 at 5.28 Å, all of Fe1–Fe2 at 5.28 Å and all of Fe3–Fe4 at 5.30 Å, −0.4; parallel, 0. With each relaxed and with the full k-points, this state lies 0.6 meV per Fe below parallel spins. In the rougher runs, an opposed order at +0.3 meV per Fe has a gap in r²SCAN that is 0.16 eV wider than parallel spins'. The list leaves out further states, from −0.4 up.", "Band gap (r²SCAN): 1.12 eV, from the top of the valence bands at the zone-boundary point k = (0, 0.5, 0) in the minority spin to the bottom of the conduction bands at the zone-boundary point k = (0, 0.5, 0) in the other. The least direct gap within one spin is 1.19 eV, at Γ. Here k is in the reciprocal axes of the conventional cell."]}, "run_times": {"this_calculation": ["The learned potential PET-OMat, first guess at the structure, which DFT may not use (56 atoms): 25 s on 4 vCPUs (AMD EPYC).", "r²SCAN single point, 44 runs: from 8 s (56 atoms, 36 k-points, light settings) to 14 min (112 atoms, 60 k-points, spin-polarised) on 16 vCPUs, summing to 65 min.", "r²SCAN relaxation, 7 runs (spin-polarised): from 2.4 min (112 atoms, 12 k-points, 5 steps) to 8.2 min (112 atoms, 60 k-points, 2 steps) on 16 vCPUs, summing to 36 min.", "r²SCAN single point with band energies, 2 runs (56 atoms, 120 k-points, spin-polarised): 4.9 min (bands at 22 k-points) and 8.9 min (bands at 71 k-points) on 16 vCPUs.", "Together these used 30 vCPU-hours."]}}